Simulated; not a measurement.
{"formula": "Rb2OsF6", "space_group": "I4/mmm", "property": "magnetic ground state among collinear orders", "method": {"name": "r²SCAN", "program": "dft", "known_error": "On insulators without a U in our tests, it told rightly whether a magnet has a net moment or is an antiferromagnet in 124 of 135, missed measured ordered moments by 0.4 μB on average, and gave an order to 9 of 22 that really have none. Its competing phases and elements may have used any of our builds. Put on one zero, their energies agreed within 0.13 meV per atom in nine of ten, but about one magnetic run in fifty ended in another state."}, "notes": ["The moments are spins alone, and a site's is that within a sphere whose radius is about 0.4 of its atom's shortest bond. That holds only a third to three quarters of a 4d or 5d ion's spin.", "A label such as F2 counts that element's sites, in the structure's order.", "The values with spin–orbit coupling rest on a further run, with no atom moved and the spins started along c. All the others leave it out.", "With spin–orbit coupling a gap in r²SCAN is usually too narrow, so it needn't be nearer the real one than the gap without.", "The magnetic orders were compared without spin–orbit coupling, which is strong on Os, and can change which is lowest."], "caution": "Some of these results are doubtful; see the notes after them.", "structure": {"cell": {"a": 6.23, "c": 8.204}, "sites": [["Rb", "4d", 0, 0.5, 0.25], ["Os", "2a", 0, 0, 0], ["F", "4e", 0, 0, 0.2324], ["F", "8h", 0.2239, 0.2239, 0]], "relaxed_in": "r²SCAN", "starting_structure": "a calculated one from the Alexandria database"}, "values": {"magnetic_order": "antiferromagnetic", "kind_of_order_is_decided_in_this_method": true, "net_moment_μB_per_formula_unit": 0.0, "site_moments_μB": {"Os": [0.98, -0.98], "F2": [0.04, -0.04], "F1": [0.11, -0.11]}, "with_spin_orbit": {"sizes_of_spin_moments_μB": {"Os": 0.89}}, "without_it_on_the_same_k_points": {"sizes_of_spin_moments_μB": {"Os": 0.99}}, "list_of_orders_from_another_structure_or_filling": [{"order": "the ground state's order (spins opposed in 2/3 of the Os–Os pairs at 6.08 Å)", "energy_meV_per_magnetic_atom": -179}, {"order": "spins opposed in half of the Os–Os pairs at 6.08 Å", "energy_meV_per_magnetic_atom": -25}, {"order": "parallel spins", "energy_meV_per_magnetic_atom": 0}, {"order": "no moments", "energy_meV_per_magnetic_atom": 760}]}, "ground_state": {"method": "r²SCAN", "program": "dft", "energy_above_hull_meV_per_atom": 21}, "notes_on_the_results": {"notes": ["By their coarse meshes of k-points, the list's energies can be several meV off.", "The crystal's relaxation began in space group Fm-3m with 9 atoms in the primitive cell, and didn't keep that symmetry.", "The crystal lies 21 meV per atom above another structure of this formula, one built by analogy with a form of Rb₂ReF₆, in space group P-3m1.", "Spins are opposed in all of the Os–Os pairs at 6.02 Å and in none at 6.23 Å. The spins form alternating (001) layers, 4.1 Å apart. In the usual cubic axes of the undistorted crystal, they are (100) layers. With its spins parallel, the net moment is 2.00 μB per formula unit, which counts the spin outside the spheres too.", "This is the lowest state found from eight collinear starts. The list's distances and energies, per Os, are from rougher runs with fewer k-points, on the structure to which parallel spins first relaxed. With the two compared states relaxed and with the full k-points, this state lies 1.1 meV per Os below parallel spins. In the list, the states at −25, 0 and +760 are metals.", "The starting structure's symmetry leaves electrons in a partly filled degenerate level, which this order's lower symmetry splits. Parallel spins weren't found with the same distortion, so the small difference between the two may hold more than a coupling of the spins.", "The list is from before parallel spins gained 251 meV per Os, so its differences hold much of that gain, and aren't couplings of the spins.", "Without a U, the gap in r²SCAN of a compound with moments on an open d shell can be several times too narrow.", "By the formula's charges, its Os has four 5d electrons, and in an octahedron spin–orbit coupling usually leaves such an ion with no moment (J = 0). So the real crystal may well have no moments on Os, and no order of them. In our tests K₂OsBr₆ and Ba₂YIrO₆ kept their moments even with the coupling, though both are really non-magnetic (Warzanowski et al., doi:10.1103/PhysRevB.108.125120, 2023; and Hammerath et al., arXiv:1707.06027, 2017)."]}}